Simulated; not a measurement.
{"formula": "Hf2Al3", "space_group": "Fdd2", "property": "surface energy and work function", "of": {"face": "(1 1 1)", "terminations": ["Hf, with Al at 0.32 Å beneath it as cut", "Al, with Al at 0.09 Å and Hf at 0.28 Å beneath it as cut"]}, "method": {"name": "r²SCAN on a slab", "program": "dft", "known_error": "In our r²SCAN tests, work functions were 0.2 eV too low on average and up to 0.7 (37 faces of 16 crystals), and five elements' mean surface energies within 21% of measurement; compounds' are untested."}, "notes": ["The surface stress is rough: in our test on one face of a metal, it went from 0.8 to 1.9 N/m with the mesh and the thickness.", "The slab's two sides differ, so its energy and stress are their means, and any pair of numbers is in the order of the terminations.", "The slab is bare and stoichiometric. A learned potential (PET-OMat) chose its cut and starting positions, from which r²SCAN relaxed it, with its middle held. A reconstruction may have been missed, and no other thickness was tried.", "The values leave out spin–orbit coupling."], "structure": {"cell": {"a": 9.491, "b": 13.766, "c": 5.496}, "sites": [["Hf", "16b", 0.0665, 0.1971, 0], ["Al", "8a", 0, 0, 0.1347], ["Al", "16b", 0.068, 0.1147, 0.5084]], "relaxed_in": "r²SCAN", "starting_structure": "a calculated one from the Materials Project", "slab": {"atoms": 30, "thickness_A": 13.5, "surface_cell": {"a": 5.48, "b": 7.41, "gamma": 100.7}}}, "values": {"mean_surface_energy_J_per_m2": 2.01, "work_function_eV": [3.9, 4.41], "mean_tensile_surface_stress_averaged_over_directions_N_per_m": 2.0, "outer_atoms_move_out_from_slab_middle_A": [{"Hf": -0.15}, {"Al": 0.06}]}, "ground_state": {"method": "r²SCAN", "program": "dft", "energy_above_hull_meV_per_atom": 20, "magnetic_order": "none"}, "notes_on_the_results": {"notes": ["The cut breaks 27.5 Hf–Al (2.83 to 3.16 Å), 7.5 Hf–Hf (3.36 to 3.38 Å) and 5.0 Al–Al (2.67 to 2.76 Å) bonds per nm², for the two new faces together.", "Another cut of this face gives 2.04 J/m², as the mean of its two sides."]}, "run_times": {"this_property": ["The learned potential PET-OMat, first guess at the structure, which DFT may not use (10 atoms): 9 s on 4 vCPUs (AMD EPYC).", "The learned potential PET-OMat, screening and relaxations of candidate slabs, 4 runs (at most 112 atoms): from 46 s (1 face) to 3.5 min (12 faces) on 16 vCPUs (Intel Xeon), summing to 6.6 min.", "r²SCAN relaxation in a fixed cell, 6 runs (cell with vacuum): from 55 s (20 atoms, 49 k-points, 5 steps) to 2.4 min (40 atoms, 28 k-points, 6 steps) on 16 vCPUs (AMD EPYC), summing to 11 min.", "r²SCAN single point, 11 runs: from 18 s (10 atoms, 10×10×10 k-mesh) to 2.1 min (30 atoms, 80 k-points, cell with vacuum) on 16 vCPUs (AMD EPYC), summing to 14 min.", "Together these used 8.3 vCPU-hours.", "These runs were for 6 cuts of its faces together."]}}